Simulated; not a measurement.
{"formula": "CdZn2S3", "space_group": "Cc", "property": "point defect", "of": {"defect": "Zn vacancy", "site": ["Zn", "4a", 0.0017, 0.2547, 0.5038]}, "method": {"name": "r²SCAN supercell at one k-point, searched from several starting structures in PBEsol, corrected for its size, and set against HSE06's band edges", "program": "VASP 6.6.1, with our DFT code for the band edges and the permittivity, and pydefect 0.10.1 for the correction", "known_error": "This sort of defect wasn't checked systematically, but donors' levels deeper than 0.1 eV were 0.4 eV from measured ones on average, and anion vacancies' 0.6 eV, and localised holes were up to 0.8 eV too deep; formation energies were 0.5 eV off for Schottky and Frenkel pairs, nearly all in halides, and a like calculation of neutral oxygen vacancies was 0.8 eV off."}, "notes": ["At a charge of 0 or above, the vacancy's holes can bond the anions around it in many ways. So further starting structures brought those anions together, or moved one towards the empty site. The most promising new structures, if any, were also relaxed in r²SCAN, and count where it finds them clearly lower. A still lower one isn't ruled out.", "The remaining notes are on the crystal's structure and ground state.", "The gap in r²SCAN is typically 20 to 30% too narrow, by our tests."], "caution": "Some of these results are doubtful; see the notes after them.", "structure": {"cell": {"a": 6.787, "b": 11.804, "c": 6.76, "beta": 109.08}, "sites": [["Cd", "4a", 0, 0.0869, 0], ["Zn", "4a", 0.0004, 0.417, 0.0028], ["Zn", "4a", 0.0017, 0.2547, 0.5038], ["S", "4a", 0.1053, 0.4185, 0.3696], ["S", "4a", 0.1357, 0.2625, 0.8717], ["S", "4a", 0.1386, 0.0947, 0.3946]], "relaxed_in": "r²SCAN", "starting_structure": "a calculated one from the Alexandria database"}, "values": {"host_band_gap_eV": 2.82, "stable_charges": [2, 0, -1, -2], "transition_levels": [{"charges": "+2/0", "above_valence_band_eV": 0.55, "below_conduction_band_eV": 2.27}, {"charges": "0/-1", "above_valence_band_eV": null, "below_conduction_band_eV": null}, {"charges": "-1/-2", "above_valence_band_eV": 1.21, "below_conduction_band_eV": 1.61, "kind": "hole localised at the defect"}], "formation_energy_with_fermi_level_at_valence_band_top_eV": {"+4": 1.63, "+3": 1.59, "+2": 1.37, "+1": 2.14, "0": 2.46, "-1": 3.24, "-2": 4.45}, "formation_energy_with_fermi_level_in_mid_gap_eV": 1.63, "growth_for_these_energies": {"favours_the_defect": "most", "chemical_potentials_from_elements_at_0_K_eV": {"Zn": -1.96}, "in_equilibrium_with": ["the phases into which the crystal would decompose, in its place", "elemental S", "solid ZnS from the Materials Project"]}, "opposite_growth": {"chemical_potentials_from_elements_at_0_K_eV": {"Zn": -0.34}, "in_equilibrium_with": ["the phases into which the crystal would decompose, in its place", "elemental Cd", "solid CdS from the Materials Project", "solid ZnS from the Materials Project"], "adds_to_formation_energy_eV": 1.62}, "unpaired_electrons": {"+2": 0, "0": 0, "-1": 1, "-2": 0}, "capture_of_a_carrier": {"charge_before": -1, "captures": "electron", "zero_phonon_line_eV": 1.61, "relaxation_energy_eV": 0.38, "mean_phonon_energy_meV": 22, "huang_rhys_factor": 17.2, "classical_barrier_to_nonradiative_capture_eV": 0.98, "emission_peak_if_radiative_eV": 1.23, "emission_width_at_300_K_eV": 0.34}}, "ground_state": {"method": "r²SCAN", "program": "our DFT code", "energy_above_hull_meV_per_atom": 10, "magnetic_order": "none"}, "notes_on_the_results": {"notes": ["Charges from +4 to −2 were calculated, in a supercell of 48 atoms whose images lie 10.3 Å apart. There, at one mean-value k-point, away from Γ, VASP relaxed 42 defect structures with PBEsol, and then, with r²SCAN, the best at each charge that the defect held. A relaxation stops, often at its first step in the second functional, once it is predicted to gain under 4 meV more in the first or 8 meV in the second, and that gain is counted. One that runs out of steps may have up to 50 meV left. The size correction (after Kumagai and Oba) uses a static permittivity of 8.8 to 8.9 by axis. Of two sites it is on the one that is lowest at a charge of −2, by 0.05 eV in PBEsol. Its other charges were started only there, and on another site its levels may differ.", "Aligned by the mean electrostatic potential, HSE06's valence-band top lies 0.44 eV below r²SCAN's, and its conduction-band bottom 0.20 eV above r²SCAN's, whose gap is 2.19 eV with the supercell's settings. Unless it is said below, a deep level stays put while those edges move, so its depth changes by that edge's shift.", "The level (+2/0) takes more than one electron at once (negative U), and there the charge +1 lies 0.23 eV higher. The level (0/−1) isn't settled, since if the localised hole comes out too deep, it comes out too near the valence band. The crossing (0/−2) doesn't depend on that, and lies 0.99 eV above the valence-band top. At the level (−1/−2) the hole is localised on a single S (one with 1 Cd and 2 Zn neighbours). Its energy is taken from the orbital that it empties, in the distorted cell with that orbital filled, since r²SCAN would spread it out, and moves with the valence-band top from r²SCAN to HSE06.", "At a charge of −2, its 4 nearest S (at first 2.33 to 2.36 Å away) move about 0.05 Å inwards. At a charge of 0, one S atom nearby moves 1.3 Å towards the site, and then has 1 S at 2.12 Å. At a charge of +2, one S atom nearby moves 2.1 Å, into the empty site, and then has 2 S at 2.10 Å. At a charge of −1 the defect has the localised hole. 58% of its orbital is on one S. The S's 2 bonds to Zn, of 2.27 Å, lengthen by 0.08 Å, and its bond to Cd, of 2.47 Å, lengthens by 0.08 Å. The S moves 0.26 Å relative to those neighbours.", "At a charge of +4 it or the atoms near it can rearrange, but the best such structure that was found misses being stable by 0.26 eV where it comes nearest: one S atom nearby moves 2.0 Å, into the empty site, and then has 2 S at 1.99 to 2.11 Å, while one other S atom moves 1.8 Å towards the site, and 4 atoms have between them formed 3 S–S bonds of 1.99 to 2.11 Å.", "These energies put the crystal 10 meV per atom above its competing phases of other formulas, which is within the functional's error, so it is taken as level with them, which narrows the chemical potentials' range or fixes them.", "At a charge of −1 the defect can capture an electron from the conduction-band bottom, which frees 1.61 eV. The atoms then move, by 3.4 amu^½ Å in mass-weighted distance, and give 0.38 eV to phonons, so the emission peaks at 1.23 eV. Of that relaxation, 0.12 eV is the correction for the cell's size, mostly for the ions' polarisation beyond it. The motion and its forces are only those within the cell. By the forces that set off that motion, the phonons' mean energy is 22 meV, and so the Huang–Rhys factor is 17. That makes the band 0.22 eV wide at half its height in the cold, and 0.34 eV at 300 K. The two states' parabolas cross 0.98 eV up, which is the classical barrier to capture without light. Any error in HSE06's gap passes into these energies. Stiff modes rule the phonons' mean energy, so the Huang–Rhys factor is a lower bound. In our tests in GaN, this method's emission peaks were 0.15 to 0.9 eV too low.", "These numbers aren't settled, and are only for information. Counted from the valence-band top, the runs put the level (0/−1) at 0.78 eV.", "With the Fermi level less than 0.59 eV below the conduction-band bottom its energy is below zero, so it would form until it had pushed the Fermi level back.", "The size correction reaches 2.5 eV, so the energy at a charge of +4 is less sure. The charge −1 is stable by only 0.22 eV, which is within this method's error, so it may not be stable at all. Only the nearest neighbours are listed, so longer bonds may be left out. HSE06 often makes so wide a gap too narrow, by a few tenths of an eV or, in the widest, by over 2 eV, so levels may lie further from one edge or both than is given, and one just inside the true gap may be missed. The edges' error also passes into the formation energies of charged states, and of those with a shallow or localised carrier."]}, "run_times": {"this_property": ["Our DFT code, r²SCAN single point (12 atoms, 36 k-points): 7 s on 4 vCPUs (AMD EPYC 9R45).", "Our DFT code, HSE06 single point (12 atoms, 36 k-points): 59 s on 16 vCPUs (AMD EPYC).", "Our DFT code, r²SCAN single point with band energies (12 atoms, 80 k-points, bands at 4 k-points): 21 s on 4 vCPUs (AMD EPYC).", "Our DFT code, r²SCAN DFPT Γ-point phonons, permittivity and Born charges with their ground state (12 atoms, 4×4×4 k-mesh, further k-points of its own for the field's response): 87 s on 16 vCPUs (AMD EPYC).", "pydefect, finite-size charge corrections, 45 runs: 2 to 4 s each on 4 vCPUs, summing to 2.0 min.", "Its runs, timed or not, include those on the perfect crystal, and any on an element, but not those behind its hull of competing phases."]}}